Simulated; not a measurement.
{"formula": "BiAuOS", "space_group": "P2_1", "property": "relaxed structure and formation energy", "method": {"name": "r²SCAN", "program": "dft", "known_error": "On compounds other than oxides and halides in our tests, it missed measured formation enthalpies by 0.06 eV per atom and volumes by 1.6% on average. Its competing phases and elements may have used any of our builds. Put on one zero, their energies agreed within 0.13 meV per atom in nine of ten, but about one magnetic run in fifty ended in another state."}, "notes": ["The values with spin–orbit coupling rest on a further run, with no atom moved. All the others leave it out. In our tests on four compounds of Pb, formation energies lay 0.12 eV per atom below measured enthalpies on average without the coupling, and 0.03 below with it.", "The hull is built from a list of measured and predicted phases of these elements, in the same method. Most of those were relaxed by a learned potential and then loosely by DFT, which in a few left the potential's cell as it was.", "In our tests the cohesive energies of 22 transition metals missed by 0.4 eV per atom on average, and a compound carries its elements' errors in proportion.", "Without spin–orbit coupling, which lowers free atoms of Tl, Pb, Bi and Po, the cohesive energy is too high.", "A label such as Bi1 counts that element's sites, in the structure's order.", "Our list of phases has no other structure of this formula, so none was compared.", "Without spin–orbit coupling, the gap in r²SCAN of a compound of Pb, Bi or Po can be far wider than the real one, as it is in PbTe and Bi₂Te₃.", "With spin–orbit coupling a gap in r²SCAN is usually too narrow, so it needn't be nearer the real one than the gap without."], "values": {"formation_energy_eV_per_atom": -0.632, "energy_above_hull_meV_per_atom": 83, "cohesive_energy_eV_per_atom": 3.51, "band_gap_eV": 1.49, "gap_is_direct": true, "least_direct_gap_eV": 1.49, "density_g_per_cm3": 8.76, "volume_Å3_per_atom": 21.51, "magnetic_order": "none", "formation_energy_with_spin_orbit_eV_per_atom": -0.517, "band_gap_with_spin_orbit_eV": 1.14, "least_direct_gap_with_spin_orbit_eV": 1.16, "dimensions_of_bonding": 3, "is_polar": true, "nearest_neighbours_Å": {"Bi–O": 2.21, "Au–S": 2.29}, "neighbours": {"Bi1": "4 O (2 at 2.21 to 2.29 and 2 at 2.57 to 2.69 Å, the nearest two 75° apart), 2 S at 2.82 and 3.04 Å and 1 Au at 3.05 Å [1 more S at 3.44 Å]", "Bi2": "4 O (3 at 2.29 and 1 at 2.33 Å), 1 Au at 2.96 Å and 3 S (1 at 3.17, 1 at 3.31 and 1 at 3.34 Å) [1 more S at 3.97 Å]", "Au1": "2 S at 2.30 and 2.32 Å (165° apart) and 1 Au at 2.94 Å", "Au2": "2 S at 2.29 and 2.41 Å (166° apart), 1 Au at 2.94 Å and 2 Bi at 2.96 and 3.05 Å", "O1": "4 Bi (2 at 2.29, 1 at 2.33 and 1 at 2.57 Å)", "O2": "4 Bi (1 at 2.21, 2 at 2.29 and 1 at 2.69 Å)", "S1": "2 Au at 2.32 and 2.41 Å (77° apart) and 3 Bi (1 at 3.04, 1 at 3.31 and 1 at 3.34 Å)", "S2": "2 Au at 2.29 and 2.30 Å (96° apart) and 2 Bi at 2.82 and 3.17 Å"}, "shortest_distances_of_other_pairs_Å": {"Bi–Bi": 3.63}, "lowest_mixture_of_other_formulas": [{"formula": "Bi2OS2", "space_group": "P4/nmm", "share_of_atoms": 0.312, "formation_energy_eV_per_atom": -0.743, "structure_is_from": "the Materials Project"}, {"formula": "Bi2O2(SO4)", "space_group": "C2/c", "share_of_atoms": 0.281, "formation_energy_eV_per_atom": -1.479, "structure_is_from": "OQMD"}, {"formula": "Au", "share_of_atoms": 0.25}, {"formula": "Bi2S3", "space_group": "Pnma", "share_of_atoms": 0.156, "formation_energy_eV_per_atom": -0.427, "structure_is_from": "the Materials Project"}], "energy_above_that_mixture_meV_per_atom": 83}, "structure": {"cell": {"a": 5.721, "b": 5.684, "c": 10.705, "beta": 98.58}, "sites": [["Bi", "2a", -0.0035, 0, 0.1239], ["Bi", "2a", 0.4664, 0.9982, 0.8902], ["Au", "2a", 0.144, 0.4377, 0.487], ["Au", "2a", 0.4064, 0.188, 0.3117], ["O", "2a", 0.2549, 0.2487, 0.9977], ["O", "2a", 0.2603, 0.7321, 0.9916], ["S", "2a", 0.0808, 0.4593, 0.2682], ["S", "2a", 0.3071, 0.4095, 0.6967]], "relaxed_in": "r²SCAN", "before_relaxation": {"source": "a calculated one from the Open Quantum Materials Database", "space_group": "P2_1", "cell": {"a": 5.754, "b": 5.727, "c": 10.855, "beta": 99.08}, "sites": [["Bi", "2a", 0.0163, 0, 0.1196], ["Bi", "2a", 0.467, 0.9906, 0.8895], ["Au", "2a", 0.1528, 0.3946, 0.4847], ["Au", "2a", 0.4378, 0.1508, 0.3101], ["O", "2a", 0.2529, 0.2377, 0.9991], ["O", "2a", 0.2574, 0.7272, 0.9952], ["S", "2a", 0.1155, 0.4266, 0.2687], ["S", "2a", 0.2767, 0.372, 0.6979]]}}, "notes_on_the_results": {"notes": ["DFT reaches this structure both by itself and after a learned potential has taken the relaxation's first steps. No distortion of lower symmetry was looked for, except any that an order of spins or orbitals brings, so the crystal may be unstable against one.", "Through its 4 O and 2 S, Bi1 shares edges with 7 Bi, and a corner with 1 Bi (Bi–O–Bi 115°). Through its 4 O and 3 S, Bi2 shares edges with 7 Bi, and corners with 3 Bi. That count leaves out Au.", "The formation energy is relative to rhombohedral Bi, fcc Au, O₂ molecules and orthorhombic S₈.", "No moments survive from a start with parallel spins.", "The band gap is direct, at the zone-boundary point k = (0, 0, 0.5). Here k is in the reciprocal axes of the conventional cell."]}, "run_times": {"relaxation_and_ground_state": ["The learned potential PET-MAD, first guess at the structure, which DFT may not use (16 atoms): 15 s on 4 vCPUs (AMD EPYC).", "r²SCAN single point, 3 runs (16 atoms): from 17 s (24 k-points) to 33 s (36 k-points, spin-polarised) on 4 vCPUs (AMD EPYC), summing to 80 s.", "r²SCAN single point (16 atoms, 120 k-points): 15 s on 16 vCPUs (AMD EPYC).", "r²SCAN relaxation, 2 runs (16 atoms, 7 steps): 12 s (24 k-points) and 16 s (36 k-points) on 16 vCPUs (AMD EPYC).", "r²SCAN single point with band energies (16 atoms, 36 k-points, bands at 76 k-points): 11 s on 16 vCPUs (AMD EPYC).", "r²SCAN single point with band energies, 2 runs (16 atoms, 36 k-points): 19 s (bands at 10 k-points) and 21 s (bands at 12 k-points) on 4 vCPUs (AMD EPYC).", "r²SCAN+SOC single point with band energies, 2 runs (16 atoms, 24 k-points): 20 s (bands at 13 k-points) and 21 s (with a search for the band edges over many further k-points) on 16 vCPUs (AMD EPYC).", "Together these used 34 vCPU-minutes."]}}